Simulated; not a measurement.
{"step": "Ta(N(CH3)2)* → Ta* + N(CH3)2*", "face": "Al₃Ta(110)", "about": "Part of a network of reactions for the thermal atomic layer deposition of Al3Ta on itself. The slab was cut from the crystal at rev-vdW-DF2's lattice (a = 3.846, c = 8.550 Å), and is 8.1 Å thick, with its lowest 57% of atoms held and Al outermost. In rev-vdW-DF2 it had the lowest surface energy of 23 endings of 9 low-index faces that aren't polar, each in its smallest cell, at chemical potentials midway between those of the film's equilibria with its two neighbouring solids. In rev-vdW-DF2's tests of this slab with Cl, CO and an adatom, a finer k-mesh than the energies' moved an energy of adsorption by up to 0.01 eV (0.7%), a wider cell (where the site was the same) by 0.01 eV (0.6%), and more held layers by 0.04 eV (2.3%), where the percentages are of those energies' mean size.", "method": "Plane-wave PAW DFT in our DFT code. rev-vdW-DF2 made the structures and vibrations, from starts that learned potentials proposed, and r²SCAN+rVV10, optB88-vdW and RPBE are single points on those structures. optB88-vdW is close kin to rev-vdW-DF2, so their agreement shows little, and RPBE has no dispersion, so it binds large fragments too weakly. A star marks what is adsorbed. Each fragment is alone in its cell on a clean face, where a film that grows is crowded and rough. Energies are electronic, with no zero-point energy unless they say so. The slab is Al66Ta18, with its lowest 48 atoms held, in a cell of 1.40 nm² by 25 Å, with a dipole correction. Its k-mesh is 2×2 shifted for structures and 3×3 for energies, which are extrapolated from a Gaussian smearing of 0.2 eV. Each energy had a search for lower electronic states. rev-vdW-DF2's also tested for a magnet, and the other methods have spin only where it found one. Wavenumbers are with the slab held still, so by the reduced mass the stretch of a bond to one of its atoms is too low, by up to about half where that atom is much the lighter. Reactants and products are each at their lowest found, and apart, from runs that aren't among those timed here. Atoms count as bonded within 1.22 times the sum of their covalent radii plus 0.1 Å, and hollows of different stacking aren't told apart.", "search": "The learned potential PET-MAD began 18 scans and 40 guesses with the bonds half made, and refined the lowest, which it also tried at 24 other places. Another learned potential climbed from 32 copies of the lowest tops. DFT tried 2 of the lowest paths, and a lower one may exist. Moves between sites and conformers are taken to be faster than the step. One calculator jumped between all these structures, which is the likely cause of any warning on its trajectory's energy.", "known_errors": ["Against 15 barriers of small molecules on Ru, Rh, Ir and NiAl, derived from measurements (three are those of functionals that match molecular beams, one of them RPBE), the mean absolute error was 0.41 eV (46% of the mean size) in rev-vdW-DF2, 0.50 (55%) in r²SCAN+rVV10, 0.35 (39%) in optB88-vdW and 0.16 (18%) in RPBE. On average rev-vdW-DF2 put the 7 from the gas 0.56 eV (77%) too low, the 5 splittings on the surface 0.29 eV (31%) too low and the 3 recombinations 0.28 eV (22%) too high. In rev-vdW-DF2, 29 differences between them of over 0.2 eV (0.87 on average) were 58% off, and 86% had the right sign. So rev-vdW-DF2 missed our pass mark (0.2 eV and 25%, with differences under 50% off and 85% right in sign). RPBE met it. Trends between faces are barely tested. No measured case had a halogen, a precursor or a large ligand, or was on Mo or a silicide.", "In all 26 whole reactions that were checked against tabulated enthalpies (of metal halides, carbonyls and RuO₄), all four methods put the way from the gaseous precursor to the film too far uphill, by a mean 1.6 to 1.9 eV a molecule (47% to 57% of the mean size). Their spread doesn't show this error, and how it's shared among the steps is unknown.", "A random 162 steps were searched again on PET-MAD alone, about three times as hard and from another seed. In rev-vdW-DF2 its top was over 0.1 eV lower (about 14% of a typical barrier) in 24, and that much higher in 11. Only 10 of the lower ones were converged saddles that lead to the products, and those were at most 0.5 eV lower.", "As a test of the program alone, VASP made r²SCAN+rVV10 single points on the same structures for 1099 steps of smaller fragments without spin. Its barriers differed from our DFT code's by a mean 0.004 eV (0.6% of their mean size), and by at most 0.03."], "top_above_the_reactants_eV": {"r²SCAN+rVV10": 0.75, "RPBE": 1.01}, "reaction_energy_eV": {"rev-vdW-DF2": 0.35, "r²SCAN+rVV10": 0.59, "optB88-vdW": 0.34, "RPBE": 0.72, "range": "0.38 eV, 76% of their mean size (0.25 eV without RPBE)", "signs": "agree"}, "rates": {"about": "By transition-state theory, at kT/h over the highest in free energy of the top and the two sides, with no tunnelling, diffusion or count of equivalent paths. Where two fragments meet, a constant is per site, and is to be multiplied by both coverages. The adsorbate's atoms vibrate harmonically on a rigid slab, with imaginary modes and those under 50 cm⁻¹ raised to that, which understates the entropy of what is loosely bound.", "°C": [200, 300, 400], "forward": {"rev-vdW-DF2_zero_point_change_to_the_top_eV": -0.01, "rev-vdW-DF2_prefactor_over_the_top_at_300_°C_per_s": "1.3e+12", "log10_rate_constant_per_s": {"rev-vdW-DF2": [6.3, 7.4, 8.2], "r²SCAN+rVV10": [4.1, 5.5, 6.6], "optB88-vdW": [6.4, 7.4, 8.2], "RPBE": [1.3, 3.2, 4.6], "range": [5.1, 4.2, 3.6], "range_without_RPBE": [2.3, 1.9, 1.6]}}, "backward": {"rev-vdW-DF2_zero_point_change_to_the_top_eV": -0.02, "rev-vdW-DF2_prefactor_over_the_top_at_300_°C_per_s": "2.0e+13", "log10_rate_constant_per_s": {"rev-vdW-DF2": [11.4, 11.8, 12.1], "r²SCAN+rVV10": [11.7, 12.0, 12.3], "optB88-vdW": [11.4, 11.8, 12.1], "RPBE": [10.3, 10.9, 11.4], "range": [1.4, 1.1, 0.9], "range_without_RPBE": [0.3, 0.2, 0.2]}}}, "in_rev-vdW-DF2": {"apart": {"Ta(N(CH3)2)*": "Ta to 5 Al", "Ta*": "Ta to 6 Al and 1 Ta", "N(CH3)2*": "N to 2 Al"}, "along_the_path": {"before": {"eV_against_the_top_on_the_structures_mesh": 0.0, "parting_Ta1–C7_Å": 2.97, "bonded": "Ta to 5 Al and 1 Ta; N to 2 Al"}, "top": {"eV_against_the_top_on_the_structures_mesh": 0.0, "parting_Ta1–C7_Å": 3.21, "bonded": "Ta to 5 Al and 1 Ta; N to 2 Al"}, "after": {"eV_against_the_top_on_the_structures_mesh": 0.0, "parting_Ta1–C7_Å": 3.21, "bonded": "Ta to 5 Al and 1 Ta; N to 2 Al"}}, "at_the_top": {"bonds_to_the_slab_Å": {"Ta1–Ta(s)": [2.5], "Ta1–Al(s)": [2.67, 2.73, 2.77, 2.89, 3.2], "N6–Al(s)": [2.01, 2.04]}, "own_bonds_Å": {"C2–N6": 1.48, "N6–C7": 1.47}, "bader_charge_e": -1.41, "bader_charges_e": {"Ta1": -0.46, "C2": 0.28, "N6": -1.5, "C7": 0.27}, "work_function_eV": {"clean": 4.01, "with_it": 3.73}, "d_band_centre_of_the_bonded_atoms_when_clean_eV": 0.47, "largest_move_of_a_slab_atom_Å": 0.3, "wavenumbers_cm-1": "71 96 106 111 121 156 185 239 248 255 384 460 878 1016 1060 1096 1123 1195 1363 1396 1405 1430 1439 1446 2764 2893 2908 2946 2948 2995", "structure_Å": "Ta1 0.00 0.00 1.10; C2 2.98 -3.24 2.56; H3 3.84 -3.15 3.25; H4 2.05 -3.28 3.16; H5 3.07 -4.17 1.98; N6 2.95 -2.08 1.63; C7 2.80 -0.85 2.43; H8 1.82 -0.86 2.97; H9 3.58 -0.75 3.20; H10 2.85 0.04 1.78; Ta(s) 0.25 -0.08 -1.39; Al(s) -2.46 -0.07 -0.95; Al(s) -1.20 2.22 0.24; Al(s) 1.53 -2.27 0.18; Al(s) 1.52 2.12 0.17; Al(s) -1.18 -2.32 0.27; Al(s) 4.28 -2.19 0.13"}}, "run_times": ["a search for a fragment's poses with the learned potential PET-MAD (94 atoms): 632 s on 16 vCPUs (AMD EPYC).", "a search for a step's saddles with the learned potential PET-MAD (94 atoms): 819 s on 16 vCPUs (AMD EPYC).", "rev-vdW-DF2 search for a saddle and its ends in our DFT code, with the learned potential PET-MAD choosing the steps, 2 runs (94 atoms): 797 to 1,156 s each on 16 vCPUs (AMD EPYC, Intel Xeon).", "rev-vdW-DF2 relaxation of a slab in our DFT code (84 atoms): 35 s on 16 vCPUs (AMD EPYC).", "rev-vdW-DF2 single point on a slab in our DFT code, with a search for lower electronic states, 3 runs (84 to 94 atoms): 18 to 764 s each on 16 vCPUs (AMD EPYC, Intel Xeon).", "r²SCAN+rVV10 single point on a slab in our DFT code, with a search for lower electronic states, 2 runs (84 to 94 atoms): 126 to 138 s each on 16 vCPUs (AMD EPYC).", "optB88-vdW single point on a slab in our DFT code, with a search for lower electronic states, 2 runs (84 to 94 atoms): 29 to 150 s each on 16 vCPUs (AMD EPYC, Intel Xeon).", "RPBE single point on a slab in our DFT code, with a search for lower electronic states, 2 runs (84 to 94 atoms): 28 to 44 s each on 16 vCPUs (AMD EPYC).", "searches for saddles and their ends with a learned potential, and not DFT (94 atoms): 12 s on one shared H100.", "rev-vdW-DF2 force constants of an adsorbate by finite differences in our DFT code, 2 runs (94 atoms): 492 to 530 s each on 16 vCPUs (AMD EPYC)."]}